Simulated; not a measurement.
{"material": "amorphous SiO₂/largely crystalline HfO₂ with an oxide layer of 75% Ta and 25% Ca", "family": "dipole layers between amorphous silica and largely crystalline hafnia", "design": {"dopant": "Ca", "codopant": "Ta", "share": 75}, "added_cations_1e14_per_cm2": {"Ca": 1.81, "Ta": 5.44}, "method": "Learned potentials made this structure. NEP89 quenched the two films, and PET-MAD relaxed them, and then, with every mass set to 25 u, melted the middle of the stack at 5000 K, held it at 3200 K for 4.5 ps, cooled it to 1400 K in 9 ps and then to 100 K, and relaxed it. r²SCAN at 500 eV (PAW, Γ point, dipole correction) then relaxed it for up to 12 steps, towards 0.12 eV/Å. Atoms tagged 0 stayed where the potentials put them, and those tagged 2 moved as one body. The undoped stacks' and crystalline oxides' values were calculated beforehand in the DFT code, with the same PAW files. A threshold shift is the vacuum step of a blank, which is the same stack with a layer of HfO₂, less this stack's.", "check_against_measurements": "This method missed its check: for six elements, differences between mean shifts were 0.32 V off, where 0.25 was allowed and predicting no change gives 0.44. That supports a large change's direction, and not its size. The other quantities are unchecked. No measured shift was compared for Ca.", "limits": "There is no silicon channel, gate metal or fixed charge, and the layer was put at the interface by hand. The potentials have no explicit long-range electrostatics. PET-MAD's energies favour large dipoles more than r²SCAN's do, so it probably exaggerates differences between layers. The slab's free faces can set its gap. The melt's height is fixed by an assumed volume for each oxide, which the added thickness mostly repeats.", "note": "This is one small glass. Its step scatters from glass to glass by 0.6 to 1.2 V, depending on the layer, so only the mean of many is a prediction. A state's shares are as the DFT code divides it among the atoms, and another division would give other shares.", "zero_of_the_shifts": "The blank only adds HfO₂ to HfO₂, which should shift nothing, yet its vacuum step lies 0.26 ± 0.05 V from that of the stack with no layer, for an unknown cause. So the zero of these shifts is unsure by about that much, and those from the blank were mostly more negative than the measured ones.", "threshold_shift_of_all_cells_V": {"mean": -0.268, "standard_error": 0.07, "cells": 128, "mean_from_the_stack_with_no_layer": -0.003}, "r2SCAN": {"vacuum_step_hafnia_less_silica_eV": -0.961, "slab_gap_eV": 3.015, "highest_filled_state_shares": {"O": 0.94, "Si": 0.0, "Hf": 0.06, "Ta": 0.0, "Ca": 0.0}, "lowest_empty_state_shares": {"O": 0.35, "Si": 0.02, "Hf": 0.06, "Ta": 0.57, "Ca": 0.0}, "threshold_shift_V": -0.945, "largest_force_left_eV_per_angstrom": 0.068, "dopants": {"Ca": {"effective_coordination_number": 5.09, "oxygen_bond_angstrom": 2.355, "share_of_its_oxygens_on_Si": 0.33, "share_of_its_oxygens_on_Hf": 0.44}, "Ta": {"effective_coordination_number": 4.39, "oxygen_bond_angstrom": 1.899, "share_of_its_oxygens_on_Si": 0.25, "share_of_its_oxygens_on_Hf": 0.58}}, "Si_O_Si_bridges": 43, "oxygens_on_one_Si": 10, "O_O_bonds": 0}, "structure_from_the_learned_potentials": {"cell_angstrom": [10.5, 10.5, 30.0], "elements": "O O O O O Si O Si O O O O Si O Si O Si O Si O O O O Si O Si Si Si O Si O O O Si O Si Si O Si Si O O Si O O Si O Si O O O O O O O Si Si O O O O Si O O O O O O Si O O Si O Hf O O O O Hf Hf O O Hf O O Hf O O Hf O Hf O O O O O Hf O Hf O O O O O O O Hf O O O Hf Hf Hf O O Hf O Hf Hf O O O Hf Hf Hf O O O O O O Hf Hf Hf O O Hf O O O O O O Hf O O Ta O O O O Ca O Ta O Ta O O Ca O O O Ta Ta O O O O Ta", "tags": "0001011101010110011000000001011011100000001011011100110001011111101111011222212112112211212122221211222212212112211212122211112221121112111112121111111111111111111111111", "positions_angstrom": [[1.98, 3.914, 8.204], [7.871, 2.614, 8.322], [5.545, 5.747, 6.826], [5.453, 8.425, 10.819], [4.013, 0.08, 6.246], [2.164, 2.068, 11.588], [4.388, 4.874, 11.236], [0.796, 4.776, 11.833], [9.98, 6.447, 5.444], [8.88, 2.624, 13.415], [4.756, 4.007, 8.594], [7.249, 0.534, 11.838], [0.583, 4.335, 8.934], [7.329, 9.764, 9.533], [4.239, 9.288, 11.497], [0.914, 9.46, 9.184], [7.845, 2.907, 6.707], [1.025, 3.178, 11.898], [2.12, 10.342, 9.729], [8.814, 4.104, 6.186], [8.344, 1.584, 5.872], [6.611, 7.559, 8.503], [1.002, 4.284, 5.79], [5.262, 9.753, 6.862], [1.362, 9.98, 6.67], [8.335, 0.04, 6.394], [10.143, 5.045, 6.285], [9.675, 1.684, 14.472], [5.351, 8.254, 6.239], [4.092, 7.819, 14.2], [8.826, 1.376, 15.812], [2.798, 0.661, 8.498], [9.876, 5.033, 12.643], [8.193, 10.386, 10.704], [0.413, 7.691, 13.282], [9.176, 7.733, 6.083], [5.084, 4.227, 7.024], [10.095, 8.07, 7.38], [2.203, 3.553, 6.616], [0.196, 9.522, 7.735], [6.27, 3.27, 6.456], [4.989, 9.603, 8.449], [5.873, 1.382, 11.9], [9.394, 0.018, 7.649], [9.095, 1.061, 10.164], [4.554, 3.591, 10.212], [2.123, 1.965, 6.311], [3.59, 5.127, 12.659], [5.886, 5.909, 16.664], [5.747, 2.609, 10.83], [6.756, 10.362, 6.733], [8.835, 9.25, 5.465], [3.748, 8.736, 12.905], [5.261, 10.171, 20.162], [10.26, 2.956, 9.106], [2.582, 0.539, 6.898], [6.294, 7.138, 6.956], [3.04, 9.245, 10.445], [7.734, 7.048, 6.275], [4.317, 6.277, 13.553], [8.465, 3.501, 10.915], [8.525, 3.946, 12.501], [7.263, 4.726, 12.973], [2.059, 5.604, 12.388], [1.493, 0.835, 10.822], [10.331, 5.324, 7.887], [3.214, 2.725, 10.535], [0.689, 5.187, 10.282], [8.824, 2.557, 9.647], [4.691, 0.338, 11.592], [3.7, 4.014, 6.208], [6.063, 8.796, 9.364], [5.446, 2.699, 20.832], [1.928, 7.467, 23.028], [5.425, 0.784, 24.556], [0.177, 1.097, 22.729], [5.424, 3.591, 24.494], [6.638, 4.068, 18.426], [8.928, 2.216, 23.023], [2.275, 6.161, 19.407], [1.008, 4.535, 18.744], [1.925, 0.784, 24.551], [9.401, 8.143, 19.045], [7.367, 8.974, 18.462], [5.429, 8.844, 24.502], [5.428, 7.468, 23.032], [9.712, 3.934, 17.03], [3.524, 7.924, 18.58], [3.678, 10.132, 24.127], [0.765, 7.449, 18.737], [0.179, 10.134, 24.125], [9.86, 9.718, 17.772], [3.677, 1.098, 22.736], [8.928, 6.031, 24.553], [5.423, 6.03, 24.555], [7.181, 8.876, 22.55], [1.88, 8.019, 16.996], [0.177, 6.35, 22.733], [8.236, 0.256, 17.458], [8.881, 4.277, 19.533], [1.926, 6.03, 24.549], [3.677, 6.351, 22.733], [1.924, 3.591, 24.488], [7.177, 6.352, 22.74], [3.428, 2.018, 18.826], [3.671, 3.62, 22.538], [0.175, 4.88, 24.118], [1.892, 10.227, 19.931], [0.177, 8.871, 22.547], [0.122, 7.576, 15.994], [0.223, 3.619, 20.345], [3.673, 4.881, 24.119], [5.426, 2.216, 23.026], [9.173, 2.172, 20.971], [0.788, 5.116, 15.015], [7.179, 10.134, 24.131], [8.588, 6.575, 18.076], [1.926, 2.216, 23.02], [6.885, 9.077, 20.484], [1.93, 8.842, 24.497], [8.926, 3.592, 24.492], [0.172, 3.622, 22.535], [1.26, 4.287, 16.801], [3.67, 8.945, 20.362], [0.111, 0.445, 20.67], [9.017, 9.966, 20.306], [7.175, 3.625, 22.54], [7.177, 1.101, 22.742], [8.929, 8.843, 24.505], [3.972, 4.808, 19.11], [1.641, 2.195, 16.753], [7.175, 4.881, 24.124], [4.843, 4.436, 17.29], [3.538, 3.33, 20.435], [8.597, 7.578, 20.789], [8.932, 0.785, 24.553], [7.36, 2.95, 20.06], [1.77, 2.232, 20.971], [0.295, 1.7, 19.05], [5.414, 7.731, 20.875], [6.471, 0.01, 16.294], [3.686, 8.874, 22.546], [2.95, 7.931, 15.317], [8.928, 7.47, 23.033], [3.264, 3.825, 16.053], [2.271, 7.513, 20.924], [10.021, 6.42, 14.724], [3.44, 3.777, 13.545], [9.079, 9.197, 11.371], [5.502, 8.167, 14.85], [3.851, 1.149, 15.374], [5.555, 8.224, 17.104], [8.435, 7.862, 14.03], [2.583, 2.458, 14.695], [7.599, 1.5, 18.802], [5.688, 1.395, 15.319], [5.886, 2.956, 16.201], [2.371, 6.0, 17.242], [6.626, 6.23, 14.397], [5.882, 1.777, 13.484], [1.988, 4.752, 20.868], [2.666, 1.485, 13.018], [8.235, 4.899, 17.54], [9.608, 8.947, 13.146], [0.676, 2.354, 14.559], [2.318, 10.006, 17.228], [8.516, 5.637, 15.585], [9.929, 0.164, 13.824], [1.965, 1.026, 18.23]]}, "structure_after_r2SCAN": {"cell_angstrom": [10.5, 10.5, 30.0], "elements": "O O O O O Si O Si O O O O Si O Si O Si O Si O O O O Si O Si Si Si O Si O O O Si O Si Si O Si Si O O Si O O Si O Si O O O O O O O Si Si O O O O Si O O O O O O Si O O Si O Hf O O O O Hf Hf O O Hf O O Hf O O Hf O Hf O O O O O Hf O Hf O O O O O O O Hf O O O Hf Hf Hf O O Hf O Hf Hf O O O Hf Hf Hf O O O O O O Hf Hf Hf O O Hf O O O O O O Hf O O Ta O O O O Ca O Ta O Ta O O Ca O O O Ta Ta O O O O Ta", "tags": "0001011101010110011000000001011011100000001011011100110001011111101111011222212112112211212122221211222212212112211212122211112221121112111112121111111111111111111111111", "positions_angstrom": [[1.98, 3.914, 8.204], [7.871, 2.614, 8.322], [5.545, 5.747, 6.826], [5.49, 8.481, 10.817], [4.013, 0.08, 6.246], [2.248, 2.119, 11.614], [4.506, 4.952, 11.199], [0.908, 4.848, 11.8], [9.98, 6.447, 5.444], [9.003, 2.783, 13.367], [4.756, 4.007, 8.594], [7.252, 0.502, 11.824], [0.583, 4.335, 8.934], [7.365, 9.772, 9.496], [4.284, 9.38, 11.456], [0.914, 9.46, 9.184], [7.845, 2.907, 6.707], [1.119, 3.25, 11.882], [2.119, 10.358, 9.738], [8.814, 4.104, 6.186], [8.344, 1.584, 5.872], [6.611, 7.559, 8.503], [1.002, 4.284, 5.79], [5.262, 9.753, 6.862], [1.362, 9.98, 6.67], [8.335, 0.04, 6.394], [10.143, 5.045, 6.285], [9.856, 1.887, 14.412], [5.351, 8.254, 6.239], [4.229, 7.973, 14.16], [8.999, 1.609, 15.753], [2.798, 0.661, 8.498], [10.002, 5.149, 12.604], [8.212, 10.402, 10.68], [0.582, 7.871, 13.228], [9.176, 7.733, 6.083], [5.084, 4.227, 7.024], [10.095, 8.07, 7.38], [2.203, 3.553, 6.616], [0.196, 9.522, 7.735], [6.27, 3.27, 6.456], [4.989, 9.603, 8.449], [5.928, 1.436, 11.854], [9.394, 0.018, 7.649], [9.072, 1.123, 10.183], [4.624, 3.637, 10.212], [2.123, 1.965, 6.311], [3.718, 5.26, 12.615], [6.111, 6.136, 16.598], [5.842, 2.662, 10.78], [6.756, 10.362, 6.733], [8.835, 9.25, 5.465], [3.84, 8.898, 12.895], [5.594, 10.512, 20.119], [10.26, 2.956, 9.106], [2.582, 0.539, 6.898], [6.294, 7.138, 6.956], [3.055, 9.266, 10.442], [7.734, 7.048, 6.275], [4.431, 6.436, 13.492], [8.513, 3.617, 10.888], [8.635, 4.102, 12.463], [7.389, 4.906, 12.936], [2.179, 5.696, 12.309], [1.562, 0.872, 10.857], [10.331, 5.324, 7.887], [3.295, 2.775, 10.559], [0.744, 5.223, 10.247], [8.815, 2.613, 9.655], [4.717, 0.438, 11.494], [3.7, 4.014, 6.208], [6.088, 8.814, 9.352], [5.785, 3.019, 20.774], [2.284, 7.814, 22.963], [5.781, 1.131, 24.491], [0.533, 1.444, 22.664], [5.78, 3.938, 24.428], [6.96, 4.282, 18.336], [9.284, 2.564, 22.958], [2.618, 6.471, 19.353], [1.331, 4.838, 18.698], [2.281, 1.131, 24.486], [9.684, 8.397, 18.97], [7.654, 9.234, 18.414], [5.785, 9.191, 24.437], [5.785, 7.815, 22.967], [10.038, 4.202, 16.977], [3.831, 8.249, 18.51], [4.034, 10.479, 24.062], [1.06, 7.741, 18.725], [0.535, 10.481, 24.06], [10.132, 9.957, 17.648], [4.033, 1.445, 22.67], [9.284, 6.378, 24.488], [5.779, 6.377, 24.49], [7.538, 9.223, 22.485], [2.102, 8.336, 16.97], [0.533, 6.697, 22.668], [8.486, 0.483, 17.409], [9.197, 4.555, 19.459], [2.282, 6.377, 24.484], [4.033, 6.698, 22.668], [2.28, 3.938, 24.423], [7.533, 6.699, 22.675], [3.775, 2.388, 18.701], [4.027, 3.967, 22.473], [0.531, 5.227, 24.053], [2.263, 10.561, 19.874], [0.533, 9.218, 22.482], [0.336, 7.79, 15.988], [0.56, 3.932, 20.29], [4.029, 5.228, 24.054], [5.782, 2.563, 22.961], [9.531, 2.473, 20.904], [1.042, 5.367, 14.952], [7.535, 10.481, 24.066], [8.862, 6.837, 18.005], [2.282, 2.563, 22.955], [7.216, 9.424, 20.426], [2.287, 9.189, 24.432], [9.282, 3.939, 24.427], [0.528, 3.969, 22.47], [1.571, 4.606, 16.756], [4.017, 9.261, 20.298], [0.453, 0.737, 20.631], [9.377, 10.259, 20.205], [7.531, 3.972, 22.475], [7.534, 1.448, 22.677], [9.285, 9.19, 24.44], [4.31, 5.126, 19.046], [1.915, 2.478, 16.685], [7.532, 5.228, 24.059], [5.136, 4.635, 17.228], [3.884, 3.65, 20.37], [8.953, 7.882, 20.739], [9.288, 1.132, 24.488], [7.692, 3.224, 19.994], [2.12, 2.557, 20.894], [0.639, 1.972, 18.991], [5.764, 8.065, 20.8], [6.692, 0.2, 16.268], [4.042, 9.221, 22.481], [3.088, 8.15, 15.264], [9.285, 7.817, 22.968], [3.526, 4.09, 16.004], [2.633, 7.834, 20.864], [10.264, 6.657, 14.692], [3.588, 3.915, 13.505], [9.154, 9.255, 11.332], [5.647, 8.328, 14.79], [4.093, 1.382, 15.378], [5.814, 8.449, 17.057], [8.627, 8.104, 14.037], [2.768, 2.636, 14.704], [7.911, 1.732, 18.786], [5.932, 1.587, 15.27], [6.152, 3.172, 16.105], [2.635, 6.329, 17.193], [6.826, 6.431, 14.35], [5.979, 1.898, 13.408], [2.333, 5.07, 20.812], [2.774, 1.594, 13.055], [8.548, 5.143, 17.484], [9.78, 9.145, 13.089], [0.84, 2.558, 14.535], [2.594, 10.316, 17.173], [8.742, 5.846, 15.527], [10.096, 0.368, 13.761], [2.304, 1.341, 18.188]]}, "run_times": ["melt and quench of 2 cells with the learned potential PET-MAD, 64 runs (169 atoms): 2,121 to 4,996 s each on 4 vCPUs (AMD EPYC, Intel Xeon).", "r²SCAN relaxation, 128 runs (169 atoms): 104 to 1,045 s each on 16 vCPUs (AMD EPYC, Intel Xeon).", "HSE06 single point, 4 runs (169 atoms): 406 to 755 s each on 16 vCPUs (AMD EPYC)."]}